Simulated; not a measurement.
{"title": "Y dissolved in Nb₂N", "series": ["Guests in Nb₂N, on the Nb site", "Y in conducting nitrides, on a metal's site"], "method": "Plane-wave PAW DFT in our DFT code, in a neutral periodic cell of the ideal crystal, of fixed size, at 0 K, with no zero-point energy or spin–orbit coupling. The learned potential PET-OMat-S 1.0 proposed starting structures, and gives none of the values. r²SCAN relaxed them with quicker settings: a 2×2×2 k-mesh, a smearing of 0.2 eV, coarser grids, larger cores for a host's late metals, and plane waves that fade out around 390 eV. r²SCAN's energies are single points at those structures, on a 6×6×6 mesh (interpolated from a coarser one) with that cutoff at 510 eV and a search for lower electronic and magnetic states, and are extrapolated from a smearing of 0.1 eV to none. PBEsol, RPBE and optB86b-vdW gave single points on the coarse mesh, with spin only where r²SCAN has moments and with those structures stretched to each one's own lattice, and take r²SCAN's correction for the mesh.", "definitions": "A solution energy is that of putting one guest atom in the crystal, and is positive where that costs energy. The guest comes from hexagonal close-packed Y. A removed host atom goes to a reservoir at either of two limits. Each is where the host meets that pure element (body-centred cubic Nb; N₂ gas) or, if that comes first, where the other element's vacancies cost nothing. Each method has its own limits, which are named as in r²SCAN. These are outer bounds, which ignore antisites, the host's other compounds and any that the guest would form. A relaxation volume is by how much the defect would swell the crystal at a fixed shape (which the bulk modulus also assumes), from the cell's pressure. The strain energy is roughly what that swelling would take off the solution energy, and hasn't been taken off. A route's highest saddle includes the making of any vacancy, and so is its activation energy in equilibrium, along its easiest direction. Routes and sites that aren't listed aren't compared, and may be lower.", "known_errors": "These solution energies haven't been checked against measurements. In compounds, activation energies were on average 51% off the measured ones, and 9 of 10 were too high. That misses our mark for the values. In tests, a final mesh 1.6 times as dense moved 9 solution energies by 0.03 eV on average (0.9% of their size, and 0.06 eV at most). Cells of twice the size moved 15 solution energies by 0.05 eV on average (1.4% of their size, and 0.19 eV at most). VASP in our DFT code's place moved 9 solution energies by 0.01 eV on average (0.3% of their size, and 0.03 eV at most).", "host": {"name": "Nb₂N", "structure": "ε-Fe₂N type, a hexagonal metal with half its octahedral holes filled", "space_group": "P-31m (162)", "r²SCAN lattice constants, Å": [5.304, 5.304, 4.977], "r²SCAN bulk modulus, GPa": 270, "supercell": "108 sites, at least 11.72 Å from their images", "formation energy, eV per atom": {"r²SCAN": -1.05, "PBEsol": -1.07, "RPBE": -0.81, "optB86b-vdW": -1.05}, "r²SCAN mean Bader charges, e": {"Nb": 0.89, "N": -1.78}, "r²SCAN chemical potentials, in eV from the pure elements'": {"Nb-rich": {"Nb": 0.0, "N": -3.15}, "N-rich": {"Nb": -1.58, "N": 0.0}}}, "sites": {"on the Nb site": {"solution energy, eV": {"against pure Nb": {"r²SCAN": 0.48, "PBEsol": 0.54, "RPBE": 0.55, "optB86b-vdW": 0.44}, "Nb-rich": {"r²SCAN": 0.48, "PBEsol": 0.54, "RPBE": 0.55, "optB86b-vdW": 0.44}, "N-rich": {"r²SCAN": -1.1, "PBEsol": -1.07, "RPBE": -0.67, "optB86b-vdW": -1.14}}, "agreement": "r²SCAN, PBEsol, RPBE and optB86b-vdW put its value against pure Nb from 0.44 to 0.55 eV, a spread of 23% of r²SCAN's value.", "in r²SCAN": {"guest's nearest atoms' distances, Å": {"N": [2.27, 2.28, 2.28]}, "guest's Bader charge, e": 1.48, "guest's Bader volume, Å³": 13.0, "guest's moment, μB": 0.0, "relaxation volume, Å³": 6.8, "those distances in the perfect crystal, Å": {"N": [2.16, 2.17, 2.17]}, "guest's distance from the site, Å": 0.03, "largest move of a host atom, Å": 0.12, "strain energy of the fixed cell, eV": 0.03, "atoms around the guest (x y z from it, Å)": "N -0.94 1.63 1.29; N -0.93 -1.60 -1.34; N 1.85 0.01 -1.34; Nb -1.79 0.03 2.48; Nb 0.87 1.57 2.48; Nb 0.90 -1.56 2.51; Nb 0.89 -1.54 -2.53; Nb 2.69 -1.53 -0.02; Nb -0.02 -3.09 -0.02; Nb -2.71 -1.55 -0.07; Nb 2.70 1.57 -0.07; Nb -2.71 1.55 0.01; Nb 0.01 3.12 0.01; Nb 0.92 1.54 -2.57; Nb -1.80 -0.03 -2.57"}}}, "compared": {"Nb-rich": {"each route's highest saddle over the guest on its lowest site, eV": {"by Nb vacancies": {"r²SCAN": 6.21, "PBEsol": 6.47, "RPBE": 5.77, "optB86b-vdW": 6.3}}}, "N-rich": {"each route's highest saddle over the guest on its lowest site, eV": {"by Nb vacancies": {"r²SCAN": 4.63, "PBEsol": 4.86, "RPBE": 4.55, "optB86b-vdW": 4.72}}}}, "run_times": ["r²SCAN relaxation of the perfect supercell, in our DFT code (108 atoms): 61 s on 16 vCPUs (AMD EPYC).", "r²SCAN single points at the full cutoff, on the fine mesh with a search for lower electronic states, and on the coarse mesh, in our DFT code (108 atoms): 679 s on 16 vCPUs (AMD EPYC).", "single points in PBEsol, RPBE, optB86b-vdW, in our DFT code (108 atoms): 146 s on 8 vCPUs (AMD EPYC).", "relaxations of a reference crystal or molecule in each functional, in our DFT code, 8 runs (1 to 9 atoms): 7 to 87 s each on 8 vCPUs (AMD EPYC).", "a search for single sites' forms with the learned potential PET-OMat-S 1.0, which only proposes structures (108 atoms): 73 s on 4 vCPUs (AMD EPYC).", "r²SCAN relaxations of one site, in our DFT code (108 atoms): 94 s on 8 vCPUs (AMD EPYC 9755).", "r²SCAN single points at the full cutoff, on the fine mesh with a search for lower electronic states, and on the coarse mesh, in our DFT code (108 atoms): 38 s on one H100.", "single points in PBEsol, RPBE, optB86b-vdW, in our DFT code (108 atoms): 12 s on one H100."]}